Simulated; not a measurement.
{"formula": "CaLaFeSbO6", "space_group": "P1", "property": "magnetic ordering temperature, exchange couplings and magnons", "method": {"name": "r²SCAN+U (U = 2.5 eV on Fe) fit to collinear orders' energies, with a classical Monte Carlo", "program": "The DFT code and UppASD 6.0.2", "known_error": "On oxides and fluorides with a U it was mostly too low, and came within a quarter of the measured ordering temperature for 7 of 9 in our first test but only 1 of 11 in a second, where it gave 0.1 to 2 times the measured one, and it was far too high for a ferromagnetic iodide."}, "notes": ["The couplings are from the energies of collinear orders, with the relaxed crystal held. 28 runs were made, in cells of up to 40 atoms. The k-meshes have 16 to 36 points.", "The magnons are from linear spin-wave theory without anisotropy.", "The Curie–Weiss temperature is much rougher than an ordering temperature, and can have the wrong sign where couplings compete.", "A coupling's neighbours are the number of such pairs that an atom of its first site has, on average.", "With the same couplings, quantum spins S would have mean-field and Curie–Weiss temperatures (S + 1)/S times as large as these classical ones.", "With a U the couplings and magnons may still be too strong. Classical spins order too low, which can hide that in the temperature.", "An element's sites are numbered as they come in the structure.", "The values leave out spin–orbit coupling.", "The remaining notes are on the crystal's structure and ground state.", "In our tests on oxides, the gap in r²SCAN with a U missed measured ones by 0.5 eV on average, and was about as often too wide as too narrow.", "r²SCAN+U can choose the wrong magnetic order, or give one to a crystal that really has none."], "structure": {"cell": {"a": 5.555, "b": 5.691, "c": 8.011, "alpha": 90.35, "beta": 90.38, "gamma": 91.66}, "sites": [["Ca", "1a", 0, 0, 0], ["Ca", "1a", 0.4909, 0.3951, 0.4963], ["La", "1a", 0.0164, 0.903, 0.4952], ["La", "1a", 0.5282, 0.4922, 0.9955], ["Fe", "1a", 0.0116, 0.4474, 0.2477], ["Fe", "1a", 0.5119, 0.9473, 0.7467], ["Sb", "1a", 0.0128, 0.4461, 0.7458], ["Sb", "1a", 0.5088, 0.9494, 0.245], ["O", "1a", 0.1054, 0.411, 0.9843], ["O", "1a", 0.208, 0.1707, 0.6902], ["O", "1a", 0.2272, 0.1438, 0.2922], ["O", "1a", 0.305, 0.6474, 0.6974], ["O", "1a", 0.3141, 0.6569, 0.2977], ["O", "1a", 0.4106, 0.9192, 0.0079], ["O", "1a", 0.5991, 0.9827, 0.4839], ["O", "1a", 0.7108, 0.2373, 0.1976], ["O", "1a", 0.7257, 0.2396, 0.7941], ["O", "1a", 0.7947, 0.7578, 0.1978], ["O", "1a", 0.8252, 0.7278, 0.8039], ["O", "1a", 0.908, 0.4774, 0.5096]], "relaxed_in": "r²SCAN+U (U = 2.5 eV on Fe)", "starting_structure": "a calculated one from the Materials Project"}, "values": {"neel_temperature_K": 23, "mean_field_temperature_K": 31, "curie_weiss_temperature_K": -39, "model_keeps_the_order": true, "magnon_bandwidth_meV": 4.8, "fastest_magnon_speed_km_per_s": 2.9, "slowest_magnon_speed_km_per_s": 1.6, "mean_spins_with_what_they_induce_μB": {"Fe1": 4.0, "Fe2": 4.0}, "chief_couplings": [{"pair": "Fe1–Fe1", "distance_Å": 5.56, "neighbours": 2, "spins": "opposed", "J_meV": -0.95}, {"pair": "Fe1–Fe1", "distance_Å": 5.69, "neighbours": 2, "spins": "opposed", "J_meV": -1.52}, {"pair": "Fe1–Fe1", "distance_Å": 7.84, "neighbours": 2, "spins": "parallel", "J_meV": 0.14}, {"pair": "Fe1–Fe1", "distance_Å": 8.01, "neighbours": 2, "spins": "parallel", "J_meV": 0.06}, {"pair": "Fe2–Fe2", "distance_Å": 5.56, "neighbours": 2, "spins": "opposed", "J_meV": -0.77}, {"pair": "Fe2–Fe2", "distance_Å": 5.69, "neighbours": 2, "spins": "opposed", "J_meV": -1.57}, {"pair": "Fe2–Fe2", "distance_Å": 7.84, "neighbours": 2, "spins": "parallel", "J_meV": 0.14}, {"pair": "Fe2–Fe2", "distance_Å": 8.01, "neighbours": 2, "spins": "parallel", "J_meV": 0.08}, {"pair": "Fe1–Fe2", "distance_Å": 5.58, "neighbours": 1, "spins": "opposed", "J_meV": -1.07}, {"pair": "Fe1–Fe2", "distance_Å": 5.58, "neighbours": 1, "spins": "opposed", "J_meV": -1.03}, {"pair": "Fe1–Fe2", "distance_Å": 5.63, "neighbours": 1, "spins": "opposed", "J_meV": -1.01}, {"pair": "Fe1–Fe2", "distance_Å": 5.63, "neighbours": 1, "spins": "opposed", "J_meV": -1.0}, {"pair": "Fe1–Fe2", "distance_Å": 5.68, "neighbours": 1, "spins": "parallel", "J_meV": -0.41}, {"pair": "Fe1–Fe2", "distance_Å": 5.68, "neighbours": 1, "spins": "parallel", "J_meV": -0.38}, {"pair": "Fe1–Fe2", "distance_Å": 5.68, "neighbours": 1, "spins": "parallel", "J_meV": -0.35}, {"pair": "Fe1–Fe2", "distance_Å": 5.68, "neighbours": 1, "spins": "parallel", "J_meV": -0.33}]}, "ground_state": {"method": "r²SCAN+U", "program": "dft", "energy_above_hull_meV_per_atom": 21, "magnetic_order": "antiferromagnetic"}, "notes_on_the_results": {"notes": ["They are fitted to E = −Σ J e·e over pairs of unit vectors, so a positive J favours parallel spins. There are 16 couplings, out to 8.0 Å, which take in those of longer bonds. The fit misses the energies by 0.01 meV per spin, where those energies span 8.9 meV per spin.", "All of one atom's couplings add up to: Fe1 +8.01, Fe2 +7.80 meV. In such a sum each counts as positive where it favours this order. In the model, parallel spins lie 8.9 meV per spin above this order, with the structure held.", "In the model this order is stable against every small turn, so no spiral, canting or other order lies lower."]}, "run_times": {"this_property": ["r²SCAN+U single point, 28 runs (spin-polarised): from 12 s to 49 s (both of those: 40 atoms, 16 k-points) on 16 vCPUs (AMD EPYC), summing to 14 min.", "UppASD, classical Heisenberg Monte Carlo temperature scan with the model's ground state and spin waves (4 spins and 32 couplings per cell, supercells of some thousands of spins): 25 s on 16 vCPUs (AMD EPYC).", "Together these used 3.7 vCPU-hours."]}}